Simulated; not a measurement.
{"material": "amorphous SiO₂/largely crystalline HfO₂ with an oxide layer of 50% Al and 50% Ge", "family": "dipole layers between amorphous silica and largely crystalline hafnia", "design": {"dopant": "Ge", "codopant": "Al", "share": 50}, "added_cations_1e14_per_cm2": {"Al": 3.63, "Ge": 3.63}, "method": "Learned potentials made this structure. NEP89 quenched the two films, and PET-MAD relaxed them, and then, with every mass set to 25 u, melted the middle of the stack at 5000 K, held it at 3200 K for 4.5 ps, cooled it to 1400 K in 9 ps and then to 100 K, and relaxed it. r²SCAN in our DFT code at 500 eV (PAW, Γ point, dipole correction) then relaxed it for up to 12 steps, towards 0.12 eV/Å. Atoms tagged 0 stayed where the potentials put them, and those tagged 2 moved as one body. The undoped stacks' and crystalline oxides' values were calculated beforehand in our DFT code, with the same PAW files. A threshold shift is the vacuum step of a blank, which is the same stack with a layer of HfO₂, less this stack's.", "check_against_measurements": {"summary": "This method missed its check against measured shifts twice. At first, against the stack with no layer, only three of La, Al, Y, Mg and Sc had the right sign, where four were asked. The blank was brought in after that, and Ti, Ta, Sr and three lanthanides were tried, the last with Y standing in for them in the melt. Differences between layers were then 0.32 V off (root mean square), where 0.25 was allowed and predicting no change gives 0.44. Against the blank, ten of the 11 shifts were too negative, and two of the three measured as positive weren't reproduced. The most negative shift was about twice the largest reported for it, and for the four new elements with negative measured shifts, differences were no better than predicting none. So the check supports a large change's direction, and not its size. Most measured doses are unknown, and two values are inferred from abstracts. The other elements, and the gap, thickness and energy, are unchecked.", "properties": {"threshold shift": {"bar": "missed, with differences between layers 0.32 V off, where 0.25 was allowed and predicting no change gives 0.44, and two of three measured positive shifts not reproduced", "least_change_taken_as_resolved": "0.75 V"}}}, "limits": "There is no silicon channel, gate metal or fixed charge, and the layer was put at the interface by hand. The potentials have no explicit long-range electrostatics. PET-MAD's energies favour large dipoles more than r²SCAN's do, so it probably exaggerates differences between layers. The slab's free faces can set its gap. The melt's height is fixed by an assumed volume for each oxide, which the added thickness mostly repeats.", "zero_of_the_shifts": "The blank only adds HfO₂ to HfO₂, which should shift nothing, yet its vacuum step lies 0.26 ± 0.05 V from that of the stack with no layer, for an unknown cause. So the zero of these shifts is unsure by about that much, and those from the blank were mostly more negative than the measured ones.", "cells": 124, "threshold_shift_V": {"mean": 0.237, "standard_error": 0.084}, "added_thickness_angstrom": {"mean": 2.347, "standard_error": 0.024}, "slab_gap_r2SCAN_plus_HSE06_opening_eV": {"mean": 4.803, "standard_error": 0.053}, "energy_per_cation_from_crystalline_oxide_eV": {"mean": 0.337, "standard_error": 0.033}, "single_cells_shifts_V": [1.07, -1.6, 0.26, -1.07, -2.56, 1.04, 1.68, 0.55, -1.71, -1.61, -0.46, 0.94, -0.26, 0.46, 0.69, 0.6, 0.08, 0.74, 0.49, -0.01, -0.11, -0.02, 1.18, -0.62, 0.88, 0.99, -0.37, 0.54, 0.22, 2.04, 0.81, -0.88, 0.4, 0.15, -0.95, 0.27, -0.57, -0.06, 0.05, 0.13, -1.38, 0.54, -0.13, 0.17, 0.66, 1.33, -1.49, 0.4, 1.66, 1.74, -0.67, 0.64, 0.78, -0.95, 1.01, 0.46, -0.29, 0.2, -0.74, 0.47, 0.14, 0.57, 2.29, 0.42, 0.53, 0.4, -0.23, 1.83, 1.87, 0.49, -0.99, -1.15, 1.21, 0.66, 0.02, -0.5, 0.44, 0.43, 0.31, -0.68, 1.11, -0.48, 0.39, 0.14, 0.26, 1.08, -0.73, 0.33, 1.31, 0.63, -0.29, 1.6, -2.15, -0.38, 0.18, -2.58, -0.64, 0.26, 1.89, 0.43, -0.19, -0.35, 0.35, -0.39, 0.95, 0.42, 1.57, -0.59, 0.73, 0.25, 1.25, 0.6, 1.69, 0.71, -0.54, 0.27, -0.62, 1.42, 2.5, 0.32, 0.17, -0.02, -0.17, 0.85], "report": "Means over 124 cells, each ± its standard error. Learned potentials melted, quenched and relaxed them, and r²SCAN relaxed their middles further.\nLeft out: 4 because the gap was under 0.2 eV.\nThreshold shift from the blank: +0.24 ± 0.08 V. Single cells scatter by 0.94 V, with quartiles of −0.31, +0.32 and +0.73 V.\nThat is a dipole of +0.09 ± 0.03 D for each added cation, counted positive where the hafnia's side is positive.\nFrom the stack with no layer, the shift would be +0.50 ± 0.08 V. The check against measurements didn't settle which zero is better.\nFormal ionic charges on the same atoms, with no electronic screening, would give −0.07 ± 0.30 V from the blank.\nIn 4 of the cells, HSE06 at fixed atoms moves the shift by −0.01 ± 0.02 V. That isn't included.\nMeasured with Al alone, in other stacks: +40 mV for each 10¹⁴/cm² (Suarez-Segovia et al., IEEE Electron Device Letters), and +0.12 V for 0.56 nm of its oxide (Zheng et al., IEEE Transactions on Electron Devices, 2022).\nNo measured shift was compared for Ge.\nAl: effective coordination number 4.1, with Al–O bonds of 1.79 Å. Of its oxygens, 30% also bind Si and 58% Hf. Its depths have a standard deviation of 1.9 Å.\nGe: effective coordination number 4.1, with Ge–O bonds of 1.77 Å. Of its oxygens, 27% also bind Si and 55% Hf. Its depths have a standard deviation of 1.8 Å.\nAgainst the stack with no layer, Si–O–Si bridges change by −1.4 ± 0.2 a cell, and oxygens on just one Si by +2.7 ± 0.4. Against the blank, whose HfO₂ itself opens about two bridges, they change by +0.7 ± 0.2 and −1.3 ± 0.3.\nThickness added to the stack with no layer: +2.35 ± 0.02 Å. The melt was held 2.23 Å taller, by an assumed 30.8 Å³ for each added cation with its oxygen, so this thickness mostly repeats an input.\nGap of the whole slab: 4.80 ± 0.05 eV, against 5.08 in the blank. It is r²SCAN's mean of 3.72 eV, plus the 1.08 eV that HSE06 adds in 4 of the cells.\nIn r²SCAN the highest filled state lies 95% on O, with 29% in the two unmelted outer layers. In r²SCAN the lowest empty state lies 49% on O, 34% on Hf, 13% on Ge, with 36% in the two unmelted outer layers. A state's shares are as our DFT code divides it among the atoms, and another division would give other shares.\nEnergy to take in a cation from Al₂O₃ (space group 167, relaxed in r²SCAN in VASP) and GeO₂ (space group 136, relaxed in r²SCAN in VASP): +0.34 ± 0.03 eV. It includes what the fast quench leaves in the glass.\nr²SCAN's root mean square force on the melted atoms was 0.20 eV/Å before it relaxed them. The largest force left in a cell has a median of 0.09 eV/Å, and is at most 1.57.", "run_times": ["melt and quench of 2 cells with the learned potential PET-MAD, 64 runs (166 atoms): 2,075 to 5,449 s each on 4 vCPUs (AMD EPYC, Intel Xeon).", "r²SCAN relaxation in our DFT code, 128 runs (166 atoms): 101 to 726 s each on 16 vCPUs (AMD EPYC, Intel Xeon).", "HSE06 single point in our DFT code, 4 runs (166 atoms): 355 to 490 s each on 16 vCPUs (AMD EPYC)."]}